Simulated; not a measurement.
{"title": "Hydrogen abstraction by a radical, on α-cristobalite SiO₂(101) with 4.9 single silanols per nm²: first SiMe₂(NMe₂)₂ binds at O–H and loses NMe₂ as HNMe₂; and in this step the radical H takes a hydrogen from the grafted group's NMe₂", "sort": "hydrogen abstraction by a radical", "process": "Steps of this sort occur in a plasma's half-cycle of atomic layer deposition. These molecules and this surface are one of many combinations that were calculated for comparison, and need not be a working process.", "equation": "O–SiMe₂(NMe₂)* + H → O–SiMe₂(NMeCH₂)* + H₂", "notation": "A star marks what is bound to the surface. The atoms before a grafted atom count the surface's hydrogens that its ligands have taken, and it may be bonded to more. Me is methyl and NMe₂ is dimethylamido.", "surface": "α-cristobalite SiO₂(101) with 4.9 single silanols per nm², carrying the product of O–H* + SiMe₂(NMe₂)₂ → O–SiMe₂(NMe₂)* + HNMe₂. Its Si atom is bonded to one O of the face's own", "molecules": ["SiMe₂(NMe₂)₂, bis(dimethylamino)dimethylsilane", "H, hydrogen atom"], "series": [{"series": "on α-cristobalite SiO₂(101) with 4.9 single silanols per nm²: first a precursor of Si binds at O–H and loses NMe₂ as HNMe₂; and in this step the radical H takes a hydrogen from the grafted group's NMe₂", "what_changes": "the rest of the precursor", "here": "SiMe₂(NMe₂)₂"}, {"series": "on α-cristobalite SiO₂(101) with 4.9 single silanols per nm²: first SiMe₂(NMe₂)₂ binds at O–H and loses NMe₂ as HNMe₂; and in this step the radical H takes a hydrogen from the grafted group's L", "what_changes": "which ligand L reacts", "here": "NMe₂"}, {"series": "on α-cristobalite SiO₂(101) with 4.9 single silanols per nm²: first SiMe₂(NMe₂)₂ binds at O–H and loses NMe₂ as HNMe₂; and in this step the radical R takes a hydrogen from the grafted group's NMe₂", "what_changes": "the radical R", "here": "H"}], "method": {"slab": "The slab was cut from the bulk crystal, with two sheets of tetrahedra. Its lowest layers are held at the bulk's places, and their cut bonds are capped with H. Its top was annealed with the learned potential PET-MAD-S 1.6, and r²SCAN+rVV10 then chose among several forms. The cell has r²SCAN+rVV10's own lattice constants. For this record DFT relaxed all but the 40 held atoms of the slab's 129 (Si₃₃C₄H₂₇NO₆₄), in a periodic cell of 12.86 by 12.86 Å at 99° (1.63 nm²) that is 27.5 Å high.", "dft": "Plane-wave PAW DFT in our DFT code, with a cutoff of 540 eV (around which the plane waves fade out), the Γ point alone, Gaussian smearing of 0.01 eV and a dipole correction. Each gas is one molecule in a box, at the same cutoff. Structures were converged on r²SCAN+rVV10's own forces, to 0.03 eV/Å unless a doubt says otherwise, by our optimiser, in which a learned potential only chooses the next point. Each energy is then a single point with a search for lower electronic states, magnetic ones included. The values in HSE06-D3(BJ), rev-vdW-DF2, RPBE and ωB97M-V are such single points on r²SCAN+rVV10's structures, and not those methods' own minima or saddles. RPBE has no dispersion term, so can put a state that dispersion binds, as it does a large adsorbed molecule, far too high.", "search": "The radical was set down by rule at the 2 most open sites, and the path was sought in DFT from there, with no wider search. Each saddle has a negative curvature in DFT, and was followed down on both sides. Another path, or another reaction altogether, may exist.", "clusters": "A value “on a cluster” is the slab's in ωB97M-V, plus the named method's less ωB97M-V's on CH6N, which is cut from each structure around the reacting atoms, with H on its 2 cut bonds. A gas is its own cluster. Those runs are our DFT code's, all-electron and scalar-relativistic, with the functionals in x2c-TZVPPall with added diffuse functions, and with no counterpoise correction. CCSD(T) is on restricted Hartree–Fock orbitals, with a frozen core and frozen natural orbitals, in x2c-TZVPPall, and MP2 adds the step to x2c-QZVPPall with diffuse functions, without extrapolating. Whatever the cluster leaves out, such as most of a molecule's binding by dispersion, stays the hybrid's. As a test of the cut, the change from r²SCAN+rVV10 to ωB97M-V in the reaction energy differs by 0.04 eV between cluster and slab, or 9% of that value.", "zero_point_terms": "They are harmonic, from the vibrations of 6 atoms at and around the reacting bonds, with all the others held. Each is for r²SCAN+rVV10's own states, and needn't suit a method whose value is between others.", "warnings": "The optimiser's points go through the program's interface for dynamics, which can warn of a trajectory's energy whenever the search jumps to an unrelated structure. A real change of electronic state at a given structure shows against its single point, and is then listed as a doubt."}, "known_errors": ["This sort of step hasn't been checked against measurements. Where 17 of our saddles' energies from the gas were set against experiments, mostly for small molecules on silicon and metals, r²SCAN+rVV10 was off by 0.38 eV on average (70% of their mean size), and too low in 16. On the same structures the error was 0.30 eV (55%) in rev-vdW-DF2, 0.28 eV (51%) in RPBE.", "On our structures, mostly of non-metals, VASP's single points repeated 133 of r²SCAN+rVV10's barriers to 0.008 eV on average (1% of their mean size), and 159 reaction energies to 0.012 eV (1%). A finer k-mesh moved such values by under 0.01 eV on average (under 1%), and by 0.17 eV at most.", "Energies are electronic ones, extrapolated to no smearing, with no zero-point, thermal or entropy terms and no spin–orbit coupling. They hold for this slab and coverage, and the slab's size wasn't varied for this case."], "reacting_bonds": {"site_and_mechanism": "from a CH₃ bonded to one N", "bonds_to_form": ["H130–H125"], "bonds_to_break": ["C121–H125"]}, "outcome": "One saddle was found on the path.", "values": [{"quantity": "barrier", "definition": "The energy of the saddle less that of the path's start. That minimum lies above the reactants apart in CCSD(T) on a cluster, HSE06-D3(BJ) and ωB97M-V, so there the rise from the gas is larger.", "eV": {"r²SCAN+rVV10": 0.06, "CCSD(T) on a cluster": 0.28, "HSE06-D3(BJ)": 0.12, "rev-vdW-DF2": -0.01, "RPBE": -0.01, "ωB97M-V": 0.19}, "agreement": "The slab's 4 methods with dispersion lie on both sides of zero, and span 0.20 eV.", "zero_point_term_to_add_eV": {"r²SCAN+rVV10": -0.08}}, {"quantity": "saddle's energy from the gas", "definition": "The energy of the saddle less that of the reactants apart. It's negative where the saddle lies below the gas's level.", "eV": {"r²SCAN+rVV10": 0.01, "CCSD(T) on a cluster": 0.36, "HSE06-D3(BJ)": 0.17, "rev-vdW-DF2": -0.07, "RPBE": 0.07, "ωB97M-V": 0.32}, "agreement": "The slab's 4 methods with dispersion disagree on the sign, and span 0.39 eV.", "zero_point_term_to_add_eV": {"r²SCAN+rVV10": -0.07}}, {"quantity": "reverse barrier", "definition": "The energy of the saddle less that of the path's end.", "eV": {"r²SCAN+rVV10": 0.5, "CCSD(T) on a cluster": 0.74, "HSE06-D3(BJ)": 0.5, "rev-vdW-DF2": 0.47, "RPBE": 0.58, "ωB97M-V": 0.69}, "agreement": "The slab's 4 methods with dispersion span 0.22 eV, or 44% of r²SCAN+rVV10's value.", "zero_point_term_to_add_eV": {"r²SCAN+rVV10": -0.02}}, {"quantity": "largest rise", "definition": "Each method's own largest rise from one state to a later one, between the reactants and the products, among the states that it calculated. In r²SCAN+rVV10 it's from the path's start to the saddle.", "eV": {"r²SCAN+rVV10": 0.06, "CCSD(T) on a cluster": 0.36, "HSE06-D3(BJ)": 0.17, "rev-vdW-DF2": 0.04, "RPBE": 0.08, "ωB97M-V": 0.32}, "agreement": "The slab's 4 methods with dispersion span 0.28 eV.", "zero_point_term_to_add_eV": {"r²SCAN+rVV10": -0.08}}, {"quantity": "adsorption energy", "definition": "The energy of the path's start less that of the reactants apart. It's negative where the gas binds, before it reacts. That state is only where the aimed path led, and no other place was searched.", "eV": {"r²SCAN+rVV10": -0.05, "CCSD(T) on a cluster": 0.09, "HSE06-D3(BJ)": 0.04, "rev-vdW-DF2": -0.07, "RPBE": 0.08, "ωB97M-V": 0.13}, "agreement": "The slab's 4 methods with dispersion disagree on the sign, and span 0.20 eV. RPBE, without dispersion, has the opposite sign to r²SCAN+rVV10. CCSD(T) on a cluster has the opposite sign to r²SCAN+rVV10.", "zero_point_term_to_add_eV": {"r²SCAN+rVV10": 0.01}}, {"quantity": "reaction energy", "definition": "The energy of the products apart less that of the reactants apart. It's negative where the step releases energy. The surface after was relaxed from this path's end, and may not be in its lowest form.", "eV": {"r²SCAN+rVV10": -0.46, "CCSD(T) on a cluster": -0.34, "HSE06-D3(BJ)": -0.29, "rev-vdW-DF2": -0.51, "RPBE": -0.51, "ωB97M-V": -0.35}, "agreement": "The slab's 4 methods with dispersion agree on the sign, and span 0.22 eV, or 48% of r²SCAN+rVV10's value. RPBE, without dispersion, has the same sign as r²SCAN+rVV10.", "zero_point_term_to_add_eV": {"r²SCAN+rVV10": -0.11}}, {"quantity": "reaction energy before anything leaves", "definition": "The energy of the path's end less that of the reactants apart.", "eV": {"r²SCAN+rVV10": -0.48, "CCSD(T) on a cluster": -0.37, "HSE06-D3(BJ)": -0.34, "rev-vdW-DF2": -0.55, "RPBE": -0.51, "ωB97M-V": -0.38}, "agreement": "The slab's 4 methods with dispersion agree on the sign, and span 0.21 eV, or 44% of r²SCAN+rVV10's value. RPBE, without dispersion, has the same sign as r²SCAN+rVV10.", "zero_point_term_to_add_eV": {"r²SCAN+rVV10": -0.05}}, {"quantity": "desorption energy of what leaves", "definition": "The energy of the products apart less that of the path's end. It includes the surface's relaxation afterwards, and no barrier to it was searched for.", "eV": {"r²SCAN+rVV10": 0.03, "CCSD(T) on a cluster": 0.03, "HSE06-D3(BJ)": 0.05, "rev-vdW-DF2": 0.04, "RPBE": 0.0, "ωB97M-V": 0.03}, "agreement": "The slab's 4 methods with dispersion agree on the sign, and span 0.02 eV.", "zero_point_term_to_add_eV": {"r²SCAN+rVV10": -0.06}}], "rate_constants": {"about": "log₁₀ of rates in s⁻¹ over one saddle at one site, by harmonic transition-state theory. Each takes its method's energies, and r²SCAN+rVV10's quantum vibrations of the atoms that the zero-point terms cover, with those under 50 cm⁻¹ raised to that. The spread is that of the methods with dispersion. It isn't the whole error, since tunnelling, other paths, anharmonic motion and the other atoms' entropy are left out. None is given where a barrier is too low for the theory, or from a molecule that the method binds by under 3kT. They haven't been checked against measurements, and aren't rates of growth or etching.", "tables": [{"of": "From the gas over the saddle. It's for a free site and an ideal gas at 1 Torr, and holds while adsorbed molecules mostly desorb again. None is given where they would mostly fill the site.", "rates": [{"celsius": 100, "log10_per_second": {"r²SCAN+rVV10": null, "CCSD(T) on a cluster": 1.5, "HSE06-D3(BJ)": 4.1, "rev-vdW-DF2": null, "RPBE": 5.4, "ωB97M-V": 2.1}}, {"celsius": 200, "log10_per_second": {"r²SCAN+rVV10": null, "CCSD(T) on a cluster": 2.3, "HSE06-D3(BJ)": 4.4, "rev-vdW-DF2": null, "RPBE": 5.4, "ωB97M-V": 2.8}}, {"celsius": 300, "log10_per_second": {"r²SCAN+rVV10": null, "CCSD(T) on a cluster": 2.8, "HSE06-D3(BJ)": 4.5, "rev-vdW-DF2": null, "RPBE": 5.4, "ωB97M-V": 3.2}}, {"celsius": 400, "log10_per_second": {"r²SCAN+rVV10": null, "CCSD(T) on a cluster": 3.2, "HSE06-D3(BJ)": 4.7, "rev-vdW-DF2": null, "RPBE": 5.4, "ωB97M-V": 3.6}}]}]}, "notes": ["A separate search over sites and conformers found no product of this equation alone that lies more than 0.05 eV below this path's."], "states": {"about": "All of these are r²SCAN+rVV10's, unless a key names another method. An atom's number is its place in the cell, and a bonded neighbour is any atom within about 1.3 times the sum of the covalent radii, which at a saddle can be a mere contact. Energies count from the surface before the step, with any arriving gas far away. An imaginary wavenumber is from DFT's curvature along a direction that the optimiser's model gave, so its size is a lower limit. Stiff vibrations are the harmonic ones above 1300 cm⁻¹, of the atoms around the reacting bonds alone. Atoms' moments are Hirshfeld's. A slab's gap and edges are those of the whole thin slab at its k-points, surface states and underside included, so they aren't the material's own. Where a molecule has no bound empty level, its LUMO is a state of its box. The dipole is the whole cell's, and is positive where its positive end is on top.", "in_order": [{"state": "the surface before the step", "is": "a minimum", "lengths_Å": {"C121–H125": 1.1}, "stiff_vibrations_per_cm": [1451, 1491, 1508, 2974, 3049, 3108], "bonded_neighbours_Å": {"C121": "H124 1.09, H126 1.09, H125 1.10, N122 1.47", "H125": "C121 1.10"}, "bader_charges_e": {"C121": 0.36, "H125": -0.01}, "gap_eV": {"r²SCAN+rVV10": 5.12, "HSE06-D3(BJ)": 5.95}, "band_edges_from_the_vacuum_eV": {"r²SCAN+rVV10": {"highest_filled": -6.12, "lowest_empty": -1.0}, "HSE06-D3(BJ)": {"highest_filled": -6.81, "lowest_empty": -0.86}}, "dipole_e_Å": 0.48}, {"state": "the arriving gas", "is": "an atom of H", "bonded_neighbours_Å": {"H130": "none"}, "bader_charges_e": {"H130": 0.0}, "moments_muB": {"molecule": 1.0, "H130": 1.0}}, {"state": "the path's start", "is": "a minimum", "energy_eV": -0.05, "lengths_Å": {"H130–H125": 1.64, "C121–H125": 1.12}, "stiff_vibrations_per_cm": [1440, 1470, 1481, 2669, 3037, 3108], "bonded_neighbours_Å": {"C121": "H124 1.09, H126 1.09, H125 1.12, N122 1.46", "H125": "C121 1.12", "H130": "none"}, "bader_charges_e": {"C121": 0.35, "H125": 0.01, "H130": -0.04}, "moments_muB": {"cell": 1.0, "H130": 0.79}, "gap_eV": {"r²SCAN+rVV10": 2.88, "HSE06-D3(BJ)": 4.11}, "dipole_e_Å": 0.34}, {"state": "the saddle", "is": "a saddle", "energy_eV": 0.01, "lengths_Å": {"H130–H125": 1.02, "C121–H125": 1.29}, "angles_deg": {"C121–H125–H130": 177}, "imaginary_wavenumber_per_cm": 1048, "stiff_vibrations_per_cm": [1330, 1371, 1471, 3051, 3143], "bonded_neighbours_Å": {"C121": "H124 1.09, H126 1.09, H125 1.29, N122 1.43", "H125": "C121 1.29", "H130": "none"}, "bader_charges_e": {"C121": 0.33, "H125": 0.08, "H130": -0.13}, "moments_muB": {"cell": 1.0, "H130": 0.45, "C121": 0.28}, "gap_eV": {"r²SCAN+rVV10": 2.15, "HSE06-D3(BJ)": 2.93}, "dipole_e_Å": 0.12}, {"state": "the path's end", "is": "a minimum", "energy_eV": -0.48, "lengths_Å": {"H130–H125": 0.74, "C121–H125": 2.88}, "stiff_vibrations_per_cm": [1477, 3145, 3264, 4360], "bonded_neighbours_Å": {"C121": "H124 1.08, H126 1.08, N122 1.40", "H125": "H130 0.74", "H130": "H125 0.74"}, "bader_charges_e": {"C121": 0.32, "H125": 0.01, "H130": -0.02}, "moments_muB": {"cell": 1.0, "C121": 0.6, "N122": 0.17}, "gap_eV": {"r²SCAN+rVV10": 2.38, "HSE06-D3(BJ)": 3.11}, "dipole_e_Å": 0.23}, {"state": "the surface after the step", "is": "a minimum", "stiff_vibrations_per_cm": [1478, 3147, 3265], "bonded_neighbours_Å": {"C121": "H124 1.08, H126 1.08, N122 1.40"}, "bader_charges_e": {"C121": 0.32}, "moments_muB": {"cell": 1.0, "C121": 0.62, "N122": 0.17}, "gap_eV": {"r²SCAN+rVV10": 2.42, "HSE06-D3(BJ)": 3.13}, "band_edges_from_the_vacuum_eV": {"r²SCAN+rVV10": {"highest_filled": -4.03, "lowest_empty": -1.61}, "HSE06-D3(BJ)": {"highest_filled": -4.56, "lowest_empty": -1.43}}, "dipole_e_Å": 0.24}, {"state": "the leaving gas", "is": "a molecule of H₂", "lengths_Å": {"H130–H125": 0.74}, "stiff_vibrations_per_cm": [4432], "bonded_neighbours_Å": {"H125": "H130 0.74", "H130": "H125 0.74"}, "bader_charges_e": {"H125": 0.0, "H130": 0.0}, "homo_lumo_gap_eV": {"r²SCAN+rVV10": 10.91, "HSE06-D3(BJ)": 11.49}}]}, "structures": {"about": "Positions in Å of the reacting groups and the atoms that hold them, with the vacuum along +z. The slab is periodic in its plane, so two bonded atoms may be printed a cell apart. The minima and saddles are r²SCAN+rVV10's.", "the path's start": "C121 1.85 11.56 16.85; N122 2.78 11.08 15.83; H124 1.77 12.65 16.83; H125 2.18 11.25 17.88; H126 0.86 11.13 16.69; H130 2.88 10.57 19.19", "the saddle": "C121 1.90 11.56 16.86; N122 2.81 11.06 15.88; H124 1.78 12.64 16.82; H125 2.34 11.33 18.04; H126 0.94 11.04 16.84; H130 2.73 11.14 18.97", "the path's end": "C121 1.94 11.61 16.87; N122 2.85 11.08 15.95; H124 1.88 12.68 16.96; H125 3.07 10.76 19.38; H126 1.11 10.99 17.16; H130 3.39 10.49 19.99"}, "run_times": ["search for the lowest product with the learned potential PET-MAD and D3(BJ), 2 runs (130 to 139 atoms): 524 to 748 s each on 16 vCPUs (AMD EPYC, Intel Xeon).", "first guesses at the step's saddles with the learned potential PET-MAD and D3(BJ) (139 atoms): 473 s on 16 vCPUs (AMD EPYC).", "relaxations with a learned potential, and not DFT (129 atoms): 60 s on one shared H100.", "checks of the proposed structures with the learned potential PET-MAD and D3(BJ) (139 atoms): 62 s on 8 vCPUs (AMD EPYC).", "r²SCAN+rVV10 relaxation in our DFT code, with the learned potential PET-MAD choosing the steps, 11 runs (112 to 129 atoms): 32 to 674 s each on 16 vCPUs (AMD EPYC, Intel Xeon).", "r²SCAN+rVV10 single point in our DFT code, with a search for lower electronic states, 14 runs (112 to 130 atoms): 43 to 212 s each on 16 vCPUs (AMD EPYC, Intel Xeon).", "r²SCAN+rVV10 relaxation of a molecule in our DFT code, with the learned potential PET-MAD choosing the steps, 3 runs (1 to 27 atoms): 21 to 38 s each on 8 vCPUs (AMD EPYC).", "r²SCAN+rVV10 single point of a molecule in our DFT code, with a search for lower electronic states, 3 runs (1 to 27 atoms): 24 to 40 s each on 8 vCPUs (AMD EPYC, Intel Xeon).", "r²SCAN+rVV10 search for saddles and their ends in our DFT code, with the learned potential PET-MAD choosing the steps (130 atoms): 1,523 s on 16 vCPUs (AMD EPYC).", "rev-vdW-DF2 single point of a molecule in our DFT code, with a search for lower electronic states, 2 runs (1 to 2 atoms): 15 to 17 s each on 8 vCPUs (AMD EPYC, Intel Xeon).", "RPBE single point of a molecule in our DFT code, with a search for lower electronic states, 2 runs (1 to 2 atoms): 7 to 10 s each on 8 vCPUs (AMD EPYC, Intel Xeon).", "HSE06-D3(BJ) single point of a molecule in our DFT code, with a search for lower electronic states, 2 runs (1 to 2 atoms): 9 s each on 8 vCPUs (AMD EPYC, Intel Xeon).", "ωB97M-V single point of a molecule in our DFT code, with a search for lower electronic states, 2 runs (1 to 2 atoms): 31 to 35 s each on 8 vCPUs (AMD EPYC, Intel Xeon).", "rev-vdW-DF2 single point in our DFT code, with a search for lower electronic states (129 atoms): 66 s on 16 vCPUs (AMD EPYC).", "RPBE single point in our DFT code, with a search for lower electronic states (129 atoms): 40 s on 16 vCPUs (AMD EPYC).", "HSE06-D3(BJ) single point in our DFT code, with a search for lower electronic states (129 atoms): 14 s on one H200.", "ωB97M-V single point in our DFT code, with a search for lower electronic states (129 atoms): 25 s on one H200.", "rev-vdW-DF2 single points on 4 structures in our DFT code, with a search for lower electronic states (130 atoms): 449 s on 16 vCPUs (AMD EPYC).", "RPBE single points on 4 structures in our DFT code, with a search for lower electronic states (130 atoms): 310 s on 16 vCPUs (AMD EPYC).", "HSE06-D3(BJ) single points on 4 structures in our DFT code, with a search for lower electronic states (130 atoms): 55 s on one H200.", "ωB97M-V single points on 4 structures in our DFT code, with a search for lower electronic states (130 atoms): 165 s on one H200.", "r²SCAN+rVV10 force constants by finite differences in our DFT code, 5 runs (128 to 130 atoms): 386 to 934 s each on 16 vCPUs (AMD EPYC).", "r²SCAN+rVV10 force constants by finite differences in our DFT code, 2 runs (1 to 2 atoms): 32 to 34 s each on 8 vCPUs (AMD EPYC, Intel Xeon).", "single points of a molecule or a capped cluster in HSE06-D3(BJ), ωB97M-V, r²SCAN+rVV10, in a triple-zeta basis, in our DFT code, 7 runs (1 to 8 atoms): 3 to 7 s each on 8 vCPUs (AMD EPYC, Intel Xeon).", "CCSD(T) of a molecule or a capped cluster in a triple-zeta basis, with MP2 in a quadruple-zeta one, in our DFT code, 7 runs (1 to 8 atoms): 2 to 31 s each on 8 vCPUs (AMD EPYC, Intel Xeon)."]}